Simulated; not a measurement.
{"formula": "Ce7O12", "space_group": "R-3", "property": "magnetic moments under pressure", "method": {"name": "r²SCAN+U (U = 1 eV on Ce), from cells of slightly less and more volume with the shape and atoms relaxed, at 0 K", "program": "dft", "known_error": "In our tests of r²SCAN on three strongly magnetic metals, the net moment's fall with pressure was within 12% of the measured one in two of them, but three times too small in YFe₂, and in 29 crystals whose d ln m/d ln V was 1 or more, another meta-GGA found no magnetic order in half, and typically differed by a factor of two in the rest."}, "notes": ["The remaining notes are on the crystal's structure and ground state.", "r²SCAN+U can choose the wrong magnetic order, or give one to a crystal that really has none."], "caution": "The crystal's structure or ground state is in some doubt; see the notes after the results.", "values": {"log_moment_slope_with_log_volume": 0.14, "hydrostatic_bulk_modulus_GPa": 147}, "structure": {"cell": {"a": 10.349, "c": 9.632}, "sites": [["Ce", "3a", 0, 0, 0], ["Ce", "18f", 0.0461, 0.2549, 0.6525], ["O", "18f", 0.0347, 0.2205, 0.3978], ["O", "18f", 0.0375, 0.2101, 0.8929]], "relaxed_in": "r²SCAN+U (U = 1 eV on Ce)", "starting_structure": "a measured one from the Crystallography Open Database"}, "ground_state": {"method": "r²SCAN+U", "program": "dft", "energy_above_hull_meV_per_atom": 0, "magnetic_order": "ferromagnetic", "kind_of_order_is_decided_in_this_method": false}, "notes_on_the_results": {"notes": ["With 2% less and more volume (steps of 0.02 in ln V), and the shape and atoms relaxed, in the same magnetic order, the pressure changes by +3.06 and −2.81 GPa, which is a bulk modulus of 147 GPa. Each 1% of volume changes a by 0.32% and c by 0.35%.", "The integral of the spin density's size, which is 0.24 μB per atom, changes by −0.27% when squeezed and by +0.29% when stretched, so d ln m/d ln V is 0.14. The net moment doesn't change.", "The remaining notes are on the crystal's structure and ground state.", "The magnetic order is undecided, since the lowest states are too close to rank with confidence.", "The crystal comes out as a metal with its U, which suits insulators: a U favours moments, and an order of charges or orbitals that would open a gap can be missed."]}, "run_times": {"this_property": ["r²SCAN+U relaxation in a fixed cell, 5 runs (19 atoms, 320 k-points, spin-polarised): from 3.2 min (1 step) to 7.6 min (6 steps) on 16 vCPUs (AMD EPYC), summing to 24 min."]}}